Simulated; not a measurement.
{"material": "amorphous B₀.₈Ge₀.₂O₁.₆ on Si", "family": "amorphous insulators on silicon, germanium and other cubic channels", "design": {"channel": "Si", "host": "B", "guest": "Ge", "share": 0.2, "nitrogen": 0}, "what": "band alignment of amorphous B₀.₈Ge₀.₂O₁.₆ and Si(001), as the mean of 10 stacks", "method": "A stack is periodic, with two abrupt interfaces on Si(001), and has no native oxide, interlayer, hydrogen or fixed charge. The insulator has just enough extra anions to take the electrons of the faces' cut bonds. The insulator was melted and quenched between the faces by the learned potential PET-MAD, with every mass set to 25 u, under restraints that keep the channel whole, its back bonds free of anions, the anions apart and the film unpolarised. Then r²SCAN relaxed it for up to about eight steps at one k-point, with the channel's inner planes held, and lined up the two sides by the potentials at their atoms. The insulator's edges are medians over 6 cells of the glass alone, which PET-MAD quenched and r²SCAN relaxed. They are from PBE0 with 1/ε∞ of exact exchange, in one snapshot of PET-MAD's zero-point and 300 K vibrations. The channel's edges are HSE06's at r²SCAN's lattice, with the valence edge raised as spin–orbit coupling raises r²SCAN's. The code is our DFT code, but for the channel's lattice and spin–orbit shift and the glass's ε∞, which are VASP's. The optical permittivity is from r²SCAN in VASP.", "check_against_measurements": {"summary": "This method failed its check, against internal photoemission from one group on 12 channels and photoemission from seven groups on silicon. Between channels, a change in the insulator's conduction edge over the channel's valence edge was 0.68 eV off (root mean square), where 0.5 was allowed and predicting no change gives 0.70. A change of insulator was 0.69 eV off for electrons, against 0.64, and 0.87 for holes, against 0.92. Without silica, both were about twice as far off as predicting no change. Against internal photoemission, the conduction edges of insulators other than silica lay 0.5 eV too low on silicon, on average, and 0.5 eV too high on germanium. Barriers for holes were 0.7 eV too high on average, and Al₂O₃'s and HfO₂'s on silicon 0.9 to 2.3 eV too high. Nine of the alloy channels weren't compared, SiGe among them. The channel's gap, which the barrier for electrons subtracts, is unchecked, as are the density, the permittivity and the bonds.", "properties": {}}, "caveats": ["The potential feels no long-range field, and it sets where the ions near the interface end up, and so the interface's dipole. Melting eight pairs again in r²SCAN moved their mean barriers by up to 0.7 eV, and the standard errors leave that out.", "A stack has a gap if r²SCAN gives it over 0.3 eV at its one k-point. The others are averaged in, and the mean is unsound if they are the majority.", "By our own rule, a cell is partly crystallised if its cations' strongest Bragg peak is over half a perfect crystal's. Glassy ones have 0.15 to 0.4 of it, and some lie between.", "The hybrid's gaps of these glasses can miss those of real films by about 2 eV either way. Silica's is 9.9 eV against a measured 8.9 (Afanas'ev and Stesmans, 2000)."], "percent_of_stacks_with_a_gap": 40.0, "channel_gap_ev": 1.117, "values": {"electron_barrier_ev": null, "hole_barrier_ev": null, "insulator_gap_ev": 9.445, "density_g_cm3": 2.044, "optical_permittivity": 2.059}, "standard_errors_of_sampling": {"electron_barrier_ev": 0.092, "hole_barrier_ev": 0.12, "insulator_gap_ev": 0.119, "density_g_cm3": 0.031, "optical_permittivity": 0.023}, "standard_deviation_between_stacks_ev": 0.225, "with_the_glass_edges_from": {"r2scan": {"electron_barrier_ev": null, "hole_barrier_ev": null}, "hse06": {"electron_barrier_ev": null, "hole_barrier_ev": null}, "dielectric_dependent_pbe0_at_rest": {"electron_barrier_ev": null, "hole_barrier_ev": null}}, "partly_crystallised_but_counted_with_the_rest": {"stacks": "0 of 10", "cells_of_the_glass": "0 of 6"}, "definitions": "The barrier for holes is the channel's valence edge less the insulator's, and that for electrons is the insulator's conduction edge less the channel's. By our own rule, the glass's valence edge passes over one filled level for every 20 anions, which in oxides usually puts it 0.2 to 0.7 eV under the highest, and with nitrogen can put it further. Its conduction edge passes over up to as many empty levels that are spread over fewer than ten atoms.", "notes_on_the_results": {"why_null": "Most of this design's stacks have no gap, so charge can cross their interfaces and pin the line-up. The mean barriers are left null, as are those of each stack with no gap."}, "run_times": ["r²SCAN and HSE06 on the channel's crystal in our DFT code (8 atoms): 26 s on 16 vCPUs (Intel Xeon).", "melt, quench and vibrations of the glass with PET-MAD, 6 runs (130 atoms): 2,185 to 4,788 s each on 4 vCPUs (AMD EPYC, Intel Xeon).", "r²SCAN relaxation of the glass in our DFT code, 6 runs (130 atoms): 280 to 979 s each on 16 vCPUs (AMD EPYC, Intel Xeon).", "levels of the glass in our DFT code, once with HSE06 and twice with dielectric-dependent PBE0, 6 runs (130 atoms): 328 to 1,250 s each on 16 vCPUs (AMD EPYC, Intel Xeon).", "melt and quench of the insulator on the channel with PET-MAD, 10 runs (247 atoms): 1,044 to 1,626 s each on 16 vCPUs (AMD EPYC).", "r²SCAN relaxation of the stack in our DFT code, 10 runs (247 atoms): 166 to 711 s each on 16 vCPUs (AMD EPYC, Intel Xeon)."]}